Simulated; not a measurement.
{"formula": "CsFe(SO4)2", "space_group": "P-3", "property": "lattice thermal conductivity", "of": {"temperature_K": 600}, "method": {"name": "the phonons' Boltzmann equation with three-phonon, four-phonon and isotope scattering but none by spins, and wave-like tunnelling between branches, on forces from r²SCAN+U", "program": "The DFT code, phono3py 4.13 and FourPhonon 1.3, with our own scripts for the force constants", "known_error": "In our tests near 300 K, some in PBEsol, crystals that were too anharmonic for this method or had imaginary modes came out at 0.3 to 4 times the measured value."}, "notes": ["The crystal is taken as perfectly ordered, and any mixing of its elements on one kind of site, as in a solid solution, would usually lower the conductivity, and greatly if their masses differ widely.", "An element's sites are numbered in the order in which the structure lists them.", "Wavevectors q are in the reciprocal axes of the conventional cell.", "The remaining notes are on the crystal's structure and ground state.", "In our tests on oxides, the gap in r²SCAN with a U missed measured ones by 0.5 eV on average, and was about as often too wide as too narrow.", "r²SCAN+U can choose the wrong magnetic order, or give one to a crystal that really has none."], "caution": "Some of these results are doubtful; see the notes after them.", "structure": {"cell": {"a": 4.914, "c": 8.817}, "sites": [["Cs", "1a", 0, 0, 0], ["Fe", "1b", 0, 0, 0.5], ["S", "2d", "1/3", "2/3", 0.3095], ["O", "2d", "1/3", "2/3", 0.1446], ["O", "6g", 0.0753, 0.3609, 0.3661]], "relaxed_in": "r²SCAN+U (U = 2.5 eV on Fe)", "starting_structure": "a calculated one from the Materials Project"}, "values": {"conductivity_W_per_m_K": null}, "ground_state": {"method": "r²SCAN+U", "program": "dft", "energy_above_hull_meV_per_atom": 0, "magnetic_order": "antiferromagnetic"}, "notes_on_the_results": {"notes": ["The conductivity isn't settled, since the calculation gives its phonons a mean width of 10.4% of their frequencies, which is too wide for the method, whose limit is 8%. That width may be the method's error, since the crystal has stiff bonds, with phonons up to 1261 cm⁻¹, and where such bonds swing, as in a molecular ion, this method can overstate four-phonon scattering. Without four-phonon scattering, whose calculated rates are unsure once they are so high, the mean width would be 4.5%. The fitted force constants give no imaginary phonon.", "The solution itself came to 0.92 W/(m K), as a mean over directions. That and the figures below may be far off, and count as no values. In our tests, crystals that were too anharmonic mostly came out at 0.4 to 0.9 times their measured conductivities, but CuI at 4 times. The force constants were fitted to the forces in 58 randomly displaced supercells, with Born charges found by perturbation theory with PBEsol+U, on the crystal as relaxed in that, with a U of 3.5 eV on Fe.", "By direction, the solution came to 1.10 W/(m K) in the plane of a and b, and 0.58 along c.", "The forces are those of the antiferromagnetic state that was calculated, at 0 K. Its spins then have less symmetry than the crystal, so the fit averages the force constants over their domains, and misses the harmonic forces by 0.6%. Heat that the spins carry is left out, and so is their scattering of phonons. That scattering would lower the lattice's part, above all where the spins are disordered. In our test at 300 K, MnF₂, MnO and MnTe, and NiO and Fe₂O₃ with a U, came out at 0.7 to 1.4 times their measured conductivities, but Cr₂O₃ at 3.4 times.", "The heat capacity is 2.32 MJ/(m³ K). In displacements as large as classical thermal motion's, the cubic forces are 19% of the harmonic ones. The strongest bonds set that figure, which says little of a loosely held atom. Over all the modes, most of which carry little heat, the phonons' widths are on average 10.4% of their frequencies, and would be 4.5% without four-phonon scattering. Four-phonon collisions make 41% of the scattering of those that carry the heat.", "Half of the heat is carried by phonons below 66 cm⁻¹, and nine tenths below 341, in a spectrum that reaches 1261 and whose widest gap runs from 645 to 1014. Half is carried by free paths of over 1.7 nm, in modes that hold 2.9% of the heat capacity. Half is carried by phonons that are faster than 2.3 km/s, and half by those that live longer than 0.82 ps. These medians follow whichever modes still carry the heat, so more scattering can raise them.", "By frequency, in steps of 200 cm⁻¹ from zero, the shares of the heat are 78, 14, 1, 2, 0 and 4%, with 2% above 1200. By branch, counted from the lowest at each wavevector, the first 6 carry 14, 15, 20, 4, 11 and 7%, and the other 30 together 28%.", "These are the 8 modes with the largest shares of the heat on this mesh of 847 wavevectors, each with its number of equivalent wavevectors, its frequency, speed and lifetime, and their joint share: branch 2 at q = (1/11, 0, 0), ×6, 21 cm⁻¹, 2.7 km/s, 15 ps, 6.3%; branch 3 at q = (1/11, 0, 0), ×6, 31 cm⁻¹, 4.0 km/s, 5.2 ps, 5.0%; branch 3 at q = (0, 0, 1/7), ×2, 16 cm⁻¹, 2.8 km/s, 18 ps, 2.2%; branch 1 at q = (1/11, 0, 0), ×6, 18 cm⁻¹, 2.5 km/s, 5.3 ps, 2.0%; branch 3 at q = (1/11, 0, 1/7), ×6, 36 cm⁻¹, 3.8 km/s, 2.3 ps, 1.6%; branch 1 at q = (1/11, 0, 1/7), ×6, 18 cm⁻¹, 2.1 km/s, 6.8 ps, 1.5%; branch 3 at q = (0, 1/11, 1/7), ×6, 38 cm⁻¹, 4.0 km/s, 1.7 ps, 1.3%; branch 2 at q = (1/11, 0, 1/7), ×6, 26 cm⁻¹, 2.7 km/s, 3.4 ps, 1.2%. The modes nearest Γ also stand for the longer waves that the mesh misses, so their shares, and those of the lowest frequencies, depend on the mesh. The four-phonon rates are sampled at random, so the lifetime and share of a mode that is scattered mostly that way can be far off.", "It would be 55% higher without four-phonon scattering, the same with one isotope of each element, and 1% higher by relaxation times. Tunnelling between modes gives 45% of it, or 0.41 W/(m K), which is left out of the shares of the heat above. Our own correction for the longest sound waves, which phono3py's mesh samples poorly, gives 6% of the conductivity. In grains of 100 nm, whose walls scatter every phonon, it is 0.89 W/(m K), or 97% as much. That includes 0.41 W/(m K) of tunnelling, which was calculated again with the walls' scattering added to the modes' widths. Of the heat in those grains, tunnelling aside, half is carried below 74 cm⁻¹ and nine tenths below 349, and the lowest three branches carry 46%. With tunnelling, the conductivity within such a grain is 1.05 W/(m K) along a, 1.05 along b and 0.56 along c. Tunnelling isn't calculated again for the mean values without four-phonon scattering and with one isotope of each element, but is held at 0.41 W/(m K).", "By the fitted force constants, the lowest optical mode at Γ is 65 cm⁻¹, moving the atoms mostly perpendicular to c, with 61% of its kinetic energy on Cs and 22% on O (22% on O2); and the lowest mode of the waves that double the cell, at M, is 33 cm⁻¹, moving the atoms mostly along c, with 82% of its kinetic energy on Cs and 14% on O. Under 40 cm⁻¹ the fit can be off by tens of cm⁻¹, and can hide a weak instability. A mode can be low because its atoms are heavy, so these shares needn't show which atom is held most loosely.", "At 600 K its phonons are strongly damped. Heat then also shifts their frequencies, which is left out, and can change the value by a third or more. The widths and the four-phonon share may be too high, and the conductivity too low, since the crystal has stiff bonds, with phonons up to 1261 cm⁻¹, and where such bonds swing, as in a molecular ion, this method can overstate four-phonon scattering.", "A separate calculation of its harmonic spectrum, by frozen waves, found no imaginary mode at its own wavevectors."]}, "run_times": {"this_property": ["Drawing of randomly displaced supercells: 3 s on 4 vCPUs (AMD EPYC).", "r²SCAN+U single point, 62 runs (spin-polarised): from 12 s (120 atoms, 1 k-point) to 78 s (120 atoms, 2×2×2 k-mesh) on 16 vCPUs (AMD EPYC), summing to 28 min.", "PBEsol+U single point, 2 runs (24 atoms, spin-polarised): 10 s (36 k-points) and 23 s (128 k-points) on 16 vCPUs (AMD EPYC).", "PBEsol+U relaxation (24 atoms, 36 k-points, spin-polarised, 6 steps): 17 s on 16 vCPUs (AMD EPYC).", "PBEsol+U single point with band energies, 2 runs (24 atoms, 128 k-points, spin-polarised): 21 s (bands at 14 k-points) and 41 s (bands at 108 k-points) on 16 vCPUs (AMD EPYC).", "PBEsol+U DFPT permittivity and Born charges with their ground state (24 atoms, 48 k-points, further k-points of its own for the field's response, spin-polarised): 79 s on 16 vCPUs (AMD EPYC).", "phono3py and FourPhonon, phonon Boltzmann transport with three-phonon scattering and randomly sampled four-phonon processes, after a fit of force constants to given forces (12 atoms, 847 three-phonon q-points): 5.6 min on 16 vCPUs (AMD EPYC).", "Together these used 9.8 vCPU-hours."]}}